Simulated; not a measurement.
{"formula": "Cd5TeS4", "space_group": "I-4m2", "property": "point defect", "of": {"defect": "F on Te's site"}, "method": {"name": "HSE06 supercell at one k-point, with the atoms held where r²SCAN+rVV10 left them after a search in PBEsol, and corrected for its size", "program": "VASP 6.6.1, with our DFT code for the band gap and the permittivities, and pydefect 0.10.1 for the correction"}, "notes": ["Charges from +1 to −1 were calculated, in a supercell of 50 atoms whose images lie 9.5 Å apart. There, at one mean-value k-point, away from Γ, VASP relaxed twelve defect structures with PBEsol, and then, with r²SCAN+rVV10, the best at each charge that the defect held. A relaxation stops, often at its first step in the second functional, once it is predicted to gain under 4 meV more in the first or 8 meV in the second, and that gain is counted. One that runs out of steps may have up to 50 meV left. The size correction (after Kumagai and Oba) uses a static permittivity of 9.4 to 9.6 by axis.", "Only the nearest neighbours are listed, so longer bonds may be left out.", "The remaining notes are on the crystal's structure and ground state.", "Without spin–orbit coupling, a narrow gap in r²SCAN+rVV10 of a compound of Sb, Te, Hg or Tl can be too wide as well as too narrow.", "With spin–orbit coupling a gap in r²SCAN+rVV10 is usually too narrow, so it needn't be nearer the real one than the gap without."], "caution": "Some of these results are doubtful; see the notes after them.", "values": {"host_band_gap_eV": 1.38, "stable_charges": null, "transition_levels": [{"charges": "+1/-1", "above_valence_band_eV": null, "below_conduction_band_eV": null}]}, "structure": {"cell": {"a": 4.256, "c": 29.538}, "sites": [["Cd", "2a", 0, 0, 0], ["Cd", "4e", 0, 0, 0.1896], ["Cd", "4e", 0, 0, 0.4056], ["Te", "2c", 0, 0.5, 0.25], ["S", "4f", 0, 0.5, 0.0472], ["S", "4f", 0, 0.5, 0.6418]], "relaxed_in": "r²SCAN+rVV10", "starting_structure": "a calculated one from the Materials Project"}, "ground_state": {"method": "r²SCAN+rVV10", "program": "our DFT code", "energy_above_hull_meV_per_atom": 23, "magnetic_order": "none"}, "notes_on_the_results": {"notes": ["VASP then ran HSE06 on four of the defect's structures and on the perfect cell, with the atoms held. Those are the states that were stable in r²SCAN or might become so, and the hybrid hasn't tested any other charge. The valence-band top is the perfect cell's highest level, moved by r²SCAN's step from its k-point to the true top, and the gap of 1.4 eV is HSE06's by our DFT code. These values leave out spin–orbit coupling, which narrows the ground state's gap by 0.15 eV.", "As the Fermi level rises through the gap, the defect's charge seems to go from +1 to −1. (+1/−1) isn't settled: at a charge of 0, the study in r²SCAN, with self-interaction taken out, traps its electron, and the hybrid binds it less than that study does, and by under 0.6 eV if at all, on a structure from that study. Whatever that state's energy, the charges +1 and −1 cross 1.20 eV above the valence-band top and 0.19 eV below the conduction-band bottom, so the donor level is at least that deep. The charge of −1 may not be stable at all, since the state at a charge of 0 may lie lower.", "Counting from the valence-band top, the study from r²SCAN+rVV10's energies, in the same gap, has (+1/−1) at 1.00 eV.", "At a charge of +1, it has 2 Cd at 2.19 Å, where Te had 4 Cd at 2.78 Å (of which 2 Cd are now 3.44 to 3.50 Å away), and lies 0.7 Å off the site. At a charge of −1, it has 2 Cd at 2.17 Å, where Te had 4 Cd at 2.78 Å (of which 2 Cd are now 3.26 Å away), and lies 1.3 Å off the site, and 2 Cd atoms have moved 0.8 Å towards the defect's site.", "These further numbers aren't settled. A state at a charge of 0 isn't counted, since a carrier is bound less than in r²SCAN with its self-interaction taken out. If it is counted, then by HSE06's own states, at +1, 0 and −1, the metastable (+1/0) lies 0.05 eV below the conduction-band bottom.", "The remaining notes are on the crystal's structure and ground state.", "Learned potentials relaxed some other structures of this formula and put them higher, and DFT didn't calculate them, so one may still be lower."], "on_the_method": {"known_error": "Twenty donors' levels were 0.13 eV from measured ones on average, but the eight deeper than 0.1 eV were 0.3 off and the worst 1.2."}}, "run_times": {"this_property": ["Our DFT code, r²SCAN single point, 2 runs (10 atoms): 16 s (49 k-points) and 19 s (144 k-points) on 4 vCPUs.", "Our DFT code, r²SCAN single point with band energies, 2 runs (10 atoms, 100 k-points): 25 s (bands at 16 k-points) and 37 s (bands at 75 k-points) on 4 vCPUs (AMD EPYC).", "Our DFT code, HSE06 single point with band energies (10 atoms, 81 k-points, bands at 1 k-point): 1.8 min on 16 vCPUs (Intel Xeon).", "Our DFT code, r²SCAN single point with band energies (10 atoms, 81 k-points, bands at 4 k-points): 7 s on 4 vCPUs (AMD EPYC 9R45).", "Our DFT code, r²SCAN DFPT Γ-point phonons, permittivity and Born charges with their ground state (10 atoms, 100 k-points, 675-point k-mesh for the density and further k-points of its own for the field's response): 9 s on one H100 GPU.", "pydefect, finite-size charge corrections, 16 runs: 2 to 4 s each on 4 vCPUs (AMD EPYC), summing to 43 s.", "Its runs, timed or not, include those on the perfect crystal, and the semilocal search for the defect's structures."]}}